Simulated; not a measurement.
{"formula": "AsS2", "space_group": "C2", "property": "electronic permittivity and Born charges", "method": {"name": "HSE06 perturbation theory, with the ions held, on the structure from r²SCAN+rVV10", "program": "dft", "known_error": "In our tests of HSE06 on 19 crystals without moments, the electronic permittivity was typically 2% from the measured one, and at worst 35% too low."}, "notes": ["The indices and the reflectance, at normal incidence, hold well below the gap and above the vibrations, and the polarisability is by Clausius and Mossotti's relation. A single permittivity is a mean over directions, and the single index and the reflectance follow from the mean electronic permittivity. The principal indices are listed lowest first, and the birefringence is their spread.", "Tensors have x along a and y in the plane of a and b, and a Born tensor is that of the atom at its site's listed position, with a row for each direction of the field. An element's sites are numbered in the structure's order.", "The structure's stability wasn't tested in HSE06.", "The remaining notes are on the crystal's structure and ground state.", "The gap in r²SCAN+rVV10 is typically 20 to 30% too narrow, by our tests."], "values": {"electronic_permittivity": 6.68, "refractive_index": 2.58, "principal_refractive_indices": [2.214, 2.609, 2.885], "birefringence": 0.671, "reflectance_below_the_gap": 0.195, "electronic_polarisability_Å3_per_formula_unit": 11.0, "electronic_permittivity_tensor": [[8.32, 0, -0.01], [0, 6.81, 0], [-0.01, 0, 4.9]], "born_charges_e": [{"site": "As1", "mean": 2.19, "tensor": [[2.6, -0.21, -0.73], [0.21, 2.86, -0.51], [-0.23, -0.09, 1.09]]}, {"site": "As2", "mean": 2.22, "tensor": [[2.64, -0.36, 0.55], [0.12, 2.87, 0.55], [0.13, -0.02, 1.14]]}, {"site": "S1", "mean": -0.73, "tensor": [[-0.8, 0.68, -0.86], [0.07, -0.91, 0.33], [-0.29, 0.24, -0.48]]}, {"site": "S2", "mean": -0.68, "tensor": [[-0.77, 0.6, 0.82], [0, -0.95, -0.24], [0.26, -0.15, -0.32]]}, {"site": "S3", "mean": -1.48, "tensor": [[-1.85, 0.44, 0.13], [0.63, -1.91, -0.21], [0.01, 0.02, -0.69]]}, {"site": "S4", "mean": -1.51, "tensor": [[-1.82, -0.46, 0.08], [-0.57, -1.96, -0.23], [0.11, 0.02, -0.74]]}]}, "structure": {"cell": {"a": 14.36, "b": 4.114, "c": 11.344, "beta": 122.79}, "sites": [["As", "4c", 0.1321, 0, 0.4415], ["As", "4c", 0.1837, 0.9013, 0.0598], ["S", "4c", 0.031, 0.2404, 0.9368], ["S", "4c", 0.0848, 0.3411, 0.5635], ["S", "4c", 0.1711, 0.7656, 0.8589], ["S", "4c", 0.207, 0.3655, 0.3583]], "relaxed_in": "r²SCAN+rVV10", "starting_structure": "a calculated one from the Open Quantum Materials Database"}, "ground_state": {"method": "r²SCAN+rVV10", "program": "dft", "energy_above_hull_meV_per_atom": 16, "magnetic_order": "none"}, "notes_on_the_results": {"notes": ["Light that passes straight through the layers has indices of 2.609 and 2.885, which differ by 0.276."]}, "run_times": {"this_property": ["HSE06 single point (12 atoms, 24 k-points): 18 s on 16 vCPUs (Intel Xeon).", "HSE06 DFPT permittivity and Born charges with their ground state (12 atoms, 24 k-points, further k-points of its own for the field's response): 1.7 min on 16 vCPUs (AMD EPYC).", "Together these used 32 vCPU-minutes."]}}